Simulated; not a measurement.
{"property": "capture of carriers at a defect's level", "host": "silicon", "formula": "Si", "space_group": "Fd-3m", "defect": "Au on a site of Si next to C on a site of Si", "symbol": "Au_Si–C_Si", "level": "(0/-1)", "series": ["Capture at the levels of Au_Si–C_Si in silicon", "Capture at the (0/-1) level of Au_Si in silicon, alone and with a neighbouring defect", "Capture at the (0/-1) level of C_Si in silicon, alone and with a neighbouring defect"], "method": "Every value is calculated by DFT, and not measured, in our plane-wave PAW DFT code. Each is under its method's name: the screened hybrid HSE06; DD-r²SCAN, which is r²SCAN with a share of 1/ε∞ = 0.089 of unscreened exact exchange; the middle-range hybrid HISS; or plain r²SCAN, whose gap is too narrow. The cell has 216 sites, on r²SCAN's lattice, with a shifted 2×2×2 k-mesh and smooth cutoffs centred on 390 eV (HSE06 and HISS) and 420 eV (DD-r²SCAN and r²SCAN). Each charge's start came from a search of many sites, shapes and spins in r²SCAN and HSE06, on an earlier build. HSE06 relaxed those starts. To find two states that a downhill path joins, one charge's structure is then given the other charge and relaxed. Each method relaxed both states at those spins, and followed each along the line through the minima, with closed shells kept unpolarised. Lower electronic states were searched for at both minima's structures, and not at the other points. The points take a looser SCF tolerance than the default, which moved a test's energy by under 0.2 meV. Where the carrier leaves its orbital on the defect, the difference of the two curves is extended as a straight line. Levels have Kumagai and Oba's correction (Phys. Rev. B 89, 195205), and count from that method's own band edges. Cross-sections follow Alkauskas, Yan and Van de Walle (Phys. Rev. B 90, 075202), on each method's anharmonic curves. All take HSE06's electron–phonon coupling with the bands within 26 meV of the edge, uncorrected for the cell's charge, and a point charge's Sommerfeld factor at HSE06's harmonic mean mass. That analysis is by our own code. There is no spin–orbit coupling, dispersion term, vibrational entropy or narrowing of the gap by vibrations.", "lab_check": {"result": "This kind missed most of the marks that were set before it was compared with measurements. Only its levels passed. The figures are HSE06's, mostly for Si, Ge and GaN, and no gate oxide or silicon nitride was checked.", "levels": "Passed in HSE06 and DD-r²SCAN, and missed in the other two. 55 of 57 were found, and missed by 0.13 eV on average (10% of the gap), and by up to 0.67. DD-r²SCAN's missed by 0.13, HISS's by 0.18 and r²SCAN's by 0.28. Differences within a host missed by 0.14 eV, which is 90% of their mean size, though those over 0.2 eV had the right sign in 93% of pairs. The only three in oxides (Ga₂O₃ and ZnO) were all about 0.4 eV too shallow (34 to 71% of their depth). HSE06's gaps of GaN and AlN are 8% too narrow, and the other hybrids' 5 to 16% too wide. Oxides' gaps may be further off.", "relaxation_energies": "Missed. 20 were too large by 0.17 eV on average (53% of the measured mean), as an offset and not a factor, and the other hybrids' were larger still. In GaN about 0.07 eV of that comes from how the measured ones are defined. Changes within a host were good to 28%, and those over 0.1 eV had the right sign in 96% of pairs. Ten phonon energies were 37% too low, largely as they leave out the ions beyond the cell.", "light": "Missed. All 16 energies were too low, by 0.45 eV on average (17%; DD-r²SCAN's missed by 12% and HISS's by 11%) and by up to 1.3 in ZnO, though changes over 0.2 eV within a host all had the right sign. Ten widths in GaN were within 11% on average, but their order was unreliable.", "cross_sections": "Missed badly. 30 of 44 got a value. The 16 that release under three times their relaxation energy were off by a median factor of 10, and by up to 10⁵. The other 14 were off by a median factor of about 6,000, and by up to 10¹⁰ or more, nearly all too low, as were all 7 at attractive centres.", "barriers": "Missed. The cross-sections' own had a value for only 11, which missed by 0.02 eV on average, or as much as their size. Of the 16 classical barriers on the curves, 8 were under 0.1 eV, and the rest were 0.12 to 2.3 eV. So a high barrier or a small cross-section here doesn't show that the real capture is slow."}, "known_error": "A random sample, of 69 levels of 25 defects, was repeated in HSE06 in a cell about twice as large, at one k-point. In gaps over 2 eV the levels moved by 0.3% of the gap on average, the relaxation energies by 1.5% of their mean and the barriers by 5% of theirs. In narrower gaps those were 1.3%, 7% and 27%, the last mostly in a few cases. Cross-sections typically moved under twofold, but at worst by over 10⁵ (in Ge). By the later, fuller set of those repeats, about one in nine distances between the minima, and one in seven Huang–Rhys factors, moved by 10% or more. Searching 26 crossings in all coordinates changed their barriers by about 20% of their mean, and lowered 5 by over 0.1 eV. In a small cell, VASP's HSE06 repeated 172 sums of the two relaxation energies to 0.3% of their mean in the wider gaps, and to 0.5% in the narrower. In one more it ended in another electronic state, and was 55% higher. A barrier that rests on an extended curve is rough. Searching 61 defects again, with three times the random moves, found a lower state at 7 of their 183 stable charges (4%).", "definitions": "Q is the mass-weighted distance along the straight line from the higher charge's minimum (x = 0) to the lower's (x = 1). A charge's relaxation energy is its energy at the other's structure above its own minimum. Its phonon energy is from the cell's curvature along Q about that minimum, and its Huang–Rhys factor counts the phonons in its relaxation. A barrier on the curves is the least classical energy at which the two states meet, with the carrier at its band's edge. Tunnelling or a crossing off the line can make a real activation energy far lower, and a repulsive centre's field adds to it. Marcus's is (released − λ)²/4λ, for the mean relaxation energy λ, where the two are within twofold. A capture is inverted if it releases more than the final charge's relaxation energy. Light's energies are vertical ones, between the level and that band's edge. They're given where they lie in the gap and both charges keep the carrier on the defect, and don't show that it glows. A width is at half height, for a Gaussian. It takes one vibration along the line for all those in the cell, and so is narrower than they would give wherever soft and stiff ones both take part. A cross-section is for direct capture by many phonons alone, into one final structure, and is the coefficient over √(3kT/m), with the density-of-states mass. It leaves out capture through excited or hydrogen-like states, other vibrations, Auger capture and light, so a real one can be far larger. The carrier is taken to be in its band, though many oxides trap holes by themselves. A host's atom between the sites, with an empty site beside it, has sometimes just swung aside by about 1 Å, with its bonds whole. A small v is a vacancy.", "notes_with_values_in_HSE06_unless_they_name_another_method": ["Some of these results are doubtful; see the notes after them."], "band_gap_eV": {"HSE06": 1.14, "DD-r²SCAN": 1.15, "HISS": 1.42, "r²SCAN": 0.77}, "level_above_valence_band_eV": {"HSE06": 0.61, "DD-r²SCAN": 0.57, "HISS": 0.73, "r²SCAN": 0.43}, "distance_between_the_minima_u½Å": {"HSE06": 1.5, "DD-r²SCAN": 1.43, "HISS": 1.61, "r²SCAN": 1.25}, "longest_move_of_an_atom_Å": {"HSE06": 0.1, "DD-r²SCAN": 0.09, "HISS": 0.1, "r²SCAN": 0.08}, "states": [{"charge": 0, "net_spin_μB": 1, "structure_in_HSE06": "One C lies 0.31 Å from a 4-fold site of Si, with 3 Si at 1.93 to 1.94 Å and 1 Au at 2.22 Å. One Au lies 0.45 Å from a 4-fold site of Si, with 1 C at 2.22 Å and 3 Si at 2.46 to 2.53 Å. Those two atoms are 2.22 Å apart.", "relaxation_energy_eV": {"HSE06": 0.11, "DD-r²SCAN": 0.1, "HISS": 0.13, "r²SCAN": 0.06}, "phonon_energy_meV": {"HSE06": 20, "DD-r²SCAN": 20, "HISS": 20, "r²SCAN": 20}, "Huang_Rhys_factor": {"HSE06": 5.4, "DD-r²SCAN": 5.0, "HISS": 6.4, "r²SCAN": 3.0}}, {"charge": -1, "net_spin_μB": 2, "structure_in_HSE06": "One C lies 0.33 Å from a 4-fold site of Si, with 3 Si at 1.92 Å and 1 Au at 2.26 Å. One Au lies 0.43 Å from a 4-fold site of Si, with 1 C at 2.26 Å and 3 Si at 2.46 Å. Those two atoms are 2.26 Å apart.", "relaxation_energy_eV": {"HSE06": 0.12, "DD-r²SCAN": 0.11, "HISS": 0.14, "r²SCAN": 0.08}, "phonon_energy_meV": {"HSE06": 21, "DD-r²SCAN": 21, "HISS": 22, "r²SCAN": 22}, "Huang_Rhys_factor": {"HSE06": 5.6, "DD-r²SCAN": 5.1, "HISS": 6.4, "r²SCAN": 3.9}}], "electron_capture": {"reaction": "Au_Si–C_Si(0) + e⁻ → Au_Si–C_Si(-1)", "centre": "neutral", "energy_released_eV": {"HSE06": 0.53, "DD-r²SCAN": 0.57, "HISS": 0.69, "r²SCAN": 0.35}, "barrier_on_the_curves_eV": {"HSE06": 0.35, "DD-r²SCAN": 0.47, "HISS": 0.55, "r²SCAN": 0.18}, "Marcus's_barrier_eV": {"HSE06": 0.38, "DD-r²SCAN": 0.52, "HISS": 0.58, "r²SCAN": 0.26}, "emitted_light_eV": {"HSE06": 0.41, "DD-r²SCAN": 0.46, "HISS": 0.55, "r²SCAN": 0.26}, "its_width_at_0_K_eV": {"HSE06": 0.12, "DD-r²SCAN": 0.11, "HISS": 0.13, "r²SCAN": 0.1}, "absorbed_light_that_frees_the_carrier_eV": {"HSE06": 0.64, "DD-r²SCAN": 0.68, "HISS": 0.82, "r²SCAN": 0.41}, "doubts_on_the_cross_section": "In HSE06 the capture releases over three times its relaxation energy, where one vibration gives far too little, and other routes usually take over. The coupling along the line is very weak, as it is where symmetry forbids it, so other vibrations, or a band just past the edge, may carry the capture.", "direct_multiphonon_cross_section_at_300_K_cm²": {"HSE06": 7.9e-22, "DD-r²SCAN": 4.8e-23, "HISS": 5.3e-24, "r²SCAN": 7.2e-20}, "its_range_among_the_hybrids_in_decades": 2.2, "in_HSE06": {"coupling_eV_per_u½Å": 0.0008, "coupling_taken_at": "Au_Si–C_Si(0)", "Sommerfeld_factor_at_300_K": 1.0, "coefficient_at_300_K_cm³_per_s": 1.6e-14, "cross_section_cm²": {"150 K": 1.3e-23, "450 K": 8.9e-21}, "its_activation_energy_near_300_K_eV": 0.16}}, "hole_capture": {"reaction": "Au_Si–C_Si(-1) + h⁺ → Au_Si–C_Si(0)", "centre": "attractive", "energy_released_eV": {"HSE06": 0.61, "DD-r²SCAN": 0.57, "HISS": 0.73, "r²SCAN": 0.43}, "barrier_rests_on_an_extended_curve_in": "HSE06, DD-r²SCAN and HISS", "barrier_on_the_curves_eV": {"HSE06": 0.63, "DD-r²SCAN": 0.63, "HISS": 0.79, "r²SCAN": "not found, as the level stops moving"}, "Marcus's_barrier_eV": {"HSE06": 0.54, "DD-r²SCAN": 0.52, "HISS": 0.66, "r²SCAN": 0.44}, "emitted_light_eV": {"HSE06": 0.5, "DD-r²SCAN": 0.47, "HISS": 0.6, "r²SCAN": 0.37}, "its_width_at_0_K_eV": {"HSE06": 0.11, "DD-r²SCAN": 0.1, "HISS": 0.12, "r²SCAN": 0.04}, "absorbed_light_that_frees_the_carrier_eV": {"HSE06": 0.73, "DD-r²SCAN": 0.68, "HISS": 0.87, "r²SCAN": 0.51}, "doubts_on_the_cross_section": "In HSE06 the capture releases over three times its relaxation energy, where one vibration gives far too little, and other routes usually take over. An attractive centre often captures much faster through its hydrogen-like states.", "direct_multiphonon_cross_section_at_300_K_cm²": {"HSE06": 1.9e-20, "DD-r²SCAN": 2.5e-20, "HISS": 6.3e-22}, "its_range_among_the_hybrids_in_decades": 1.6, "in_HSE06": {"coupling_eV_per_u½Å": 0.015, "coupling_taken_at": "Au_Si–C_Si(0)", "Sommerfeld_factor_at_300_K": 6.9, "coefficient_at_300_K_cm³_per_s": 2.9e-13, "cross_section_cm²": {"150 K": 1.3e-22, "450 K": 4.9e-19}, "its_activation_energy_near_300_K_eV": 0.21}}, "agreement_between_methods": {"the_level_lies": {"in the gap's upper half": "HSE06, DD-r²SCAN, HISS and r²SCAN"}, "the_lower_barrier_on_the_curves_is": {"the electron's": "HSE06, DD-r²SCAN and HISS"}, "the_electron's_capture_is": {"inverted": "HSE06, DD-r²SCAN, HISS and r²SCAN"}, "the_hole's_capture_is": {"inverted": "HSE06, DD-r²SCAN, HISS and r²SCAN"}, "range_of_λ_among_the_hybrids_as_percent_of_its_mean": 25}, "atoms_in_HSE06": {"orbital_that_takes_the_carrier": "By Löwdin's projections at x = 0.5 and one k-point, which can make like atoms differ, it has 26% on Si5 (mostly p), 19% on Si4 (mostly p) and 12% on Au1 (mostly d), and 13% on the half of the atoms that is furthest from the defect.", "bonds_and_near_distances_that_change_most_Å_from_0_to_-1": ["Si6–Au1 2.529 → 2.462", "Si7–Si4 2.399 → 2.354", "Si8–Si5 2.399 → 2.354", "C1–Au1 2.223 → 2.260", "Si7–Si9 2.401 → 2.367", "Si10–Si8 2.401 → 2.367"], "columns": "atom | place at x = 0, in Å from the defect's middle | move to x = 1, in Å | moments at x = 0 and 1, in μB", "nearest_atoms": ["C1 | 0.63 -0.66 -0.63 | 0.02 0.00 -0.02 | 0.01 0.02", "Au1 | -0.63 0.66 0.63 | -0.02 -0.01 0.02 | 0.19 0.41", "Si1 | 1.67 -1.70 0.63 | -0.01 0.03 0.00 | 0.00 0.01", "Si2 | -0.63 -1.70 -1.67 | 0.00 0.03 0.01 | 0.00 0.01", "Si3 | 1.66 0.61 -1.66 | 0.00 0.01 0.00 | 0.01 0.01", "Si4 | -2.19 2.30 -0.34 | -0.04 -0.08 -0.05 | 0.06 0.22", "Si5 | 0.34 2.30 2.19 | 0.05 -0.08 0.04 | 0.06 0.22", "Si6 | -2.25 -0.42 2.25 | 0.01 0.03 -0.01 | 0.23 0.22", "Si7 | -3.53 0.88 -1.73 | -0.06 0.02 -0.06 | 0.00 0.05", "Si8 | 1.74 0.88 3.53 | 0.06 0.02 0.06 | 0.00 0.05", "Si9 | -4.93 2.25 -3.13 | -0.04 0.00 -0.04 | 0.00 0.03", "Si10 | 3.13 2.25 4.93 | 0.04 0.00 0.04 | 0.00 0.03"]}, "curves_in_HSE06": {"columns": "x | Q in u½Å | the cell's energy in eV above its own minimum, of Au_Si–C_Si(0) | of Au_Si–C_Si(-1). Brackets mark a point that the curve leaves out, as one charge's electrons are changing their state there or before it, and a dash one that wasn't obtained.", "points": ["-5.04 | -7.55 | 2.578 | –", "-3.63 | -5.43 | 1.386 | (2.210)", "-2.34 | -3.50 | 0.591 | 1.240", "-1.12 | -1.67 | 0.138 | 0.515", "0.00 | 0.00 | 0.000 | 0.118", "0.25 | 0.37 | 0.007 | 0.067", "0.50 | 0.75 | 0.028 | 0.030", "0.75 | 1.12 | 0.062 | 0.007", "1.00 | 1.50 | 0.111 | 0.000", "2.08 | 3.11 | (0.242) | 0.144", "3.20 | 4.78 | – | 0.607", "4.32 | 6.46 | – | 1.405", "5.49 | 8.21 | – | 2.521"]}, "host_crystal": {"primitive_cell_Å": ["0.0000 2.7221 -2.7221", "-2.7221 -2.7221 0.0000", "0.0000 2.7221 2.7221"], "supercell_matrix": [[-3, -6, -3], [-3, 0, 3], [-3, 0, -3]], "nearest_image_Å": 16.3, "means_over_directions_in_HSE06": {"optical_permittivity": 11.22, "static_permittivity": 11.2}, "masses_of_one_band_and_valley_in_HSE06": {"electron": {"density_of_states": 0.32, "harmonic_mean": 0.26}, "hole": {"density_of_states": 0.57, "harmonic_mean": 0.22}}}, "notes_on_the_results": {"notes_with_values_in_HSE06_unless_they_name_another_method": ["Au_Si–C_Si(-1) has parallel spins that are shared among several atoms, which a hybrid's single determinant may favour too much.", "In r²SCAN the level stops moving along the line before it reaches the valence band. An excited state, which an extended curve may follow, or other motions could still take it there, so this doesn't show that holes are captured slowly."]}, "run_times": ["HSE06 relaxation and search for lower electronic states in our DFT code, 3 runs (216 atoms): 40 to 53 s each on one H200.", "HSE06 in our DFT code: both charges' relaxations, the points of both curves, and the searches for lower electronic states (216 atoms): 501 s on one H200.", "HSE06 relaxation of the perfect supercell, and band edges in the primitive cell, in our DFT code (216 atoms): 16 s on one H200.", "HSE06 electron–phonon couplings with the band edges in our DFT code (216 atoms): 210 s on one H200.", "DD-r²SCAN in our DFT code: both charges' relaxations, the points of both curves, and the searches for lower electronic states (216 atoms): 650 s on one H200.", "DD-r²SCAN relaxation of the perfect supercell, and band edges in the primitive cell, in our DFT code (216 atoms): 18 s on one H100.", "HISS in our DFT code: both charges' relaxations, the points of both curves, and the searches for lower electronic states (216 atoms): 481 s on one H200.", "HISS relaxation of the perfect supercell, and band edges in the primitive cell, in our DFT code (216 atoms): 29 s on one H200.", "r²SCAN in our DFT code: both charges' relaxations, the points of both curves, and the searches for lower electronic states (216 atoms): 2,321 s on 32 vCPUs (AMD EPYC).", "r²SCAN relaxation of the perfect supercell, and band edges in the primitive cell, in our DFT code (216 atoms): 38 s on 32 vCPUs (AMD EPYC)."]}